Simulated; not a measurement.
{"formula": "UO2(H2AsO4)2·H2O", "space_group": "C2/c", "property": "relaxed structure and formation energy", "method": {"name": "r²SCAN+rVV10", "program": "dft", "known_error": "On molecular and organic crystals with hydrogen in our tests, none with a Hubbard U, it put 14 formation energies 0.1 eV per atom below their measured enthalpies, and made volumes 5% too small, on average."}, "notes": ["A learned potential took the relaxation's first steps, and DFT finished it. No distortion of lower symmetry was looked for, except any that an order of spins or orbitals brings, so the crystal may be unstable against one.", "The values with spin–orbit coupling rest on a further run, with no atom moved. All the others leave it out. With Pa to Cm we haven't tested the coupling's effect on the formation energy against measurement, and it can differ much between functionals and between programs.", "The hull is built from a list of measured and predicted phases of these elements, in the same method. Most of those were relaxed by a learned potential and then loosely by DFT, which in a few left the potential's cell as it was.", "In our tests the cohesive energies of Th to Cm missed by up to 1 eV per atom.", "The formation energy leaves out zero-point energy, which matters with so much hydrogen.", "A label such as H1 counts that element's sites, in the structure's order.", "Our list of phases has no other structure of this formula, so none was compared.", "Uranium has no stable isotope, so this crystal is radioactive.", "Where empty 5f levels set the gap, that in r²SCAN+rVV10 can be far narrower than a hybrid functional's, and we haven't tested it against measurement.", "With spin–orbit coupling a gap in r²SCAN+rVV10 is usually too narrow, so it needn't be nearer the real one than the gap without."], "structure": {"cell": {"a": 13.091, "b": 8.765, "c": 8.896, "beta": 125.12}, "sites": [["U", "4e", 0, 0.1519, 0.25], ["H", "8f", 0.028, 0.1883, 0.6917], ["H", "8f", 0.0986, 0.399, 0.0815], ["H", "8f", 0.2432, 0.1081, 0.2207], ["As", "8f", 0.1861, 0.4935, 0.94], ["O", "4e", 0, 0.8758, 0.25], ["O", "8f", 0.0541, 0.1546, 0.4853], ["O", "8f", 0.0726, 0.4122, 0.9526], ["O", "8f", 0.1243, 0.364, 0.2859], ["O", "8f", 0.1998, 0.0536, 0.3488], ["O", "8f", 0.2297, 0.3515, 0.8566]], "relaxed_in": "r²SCAN+rVV10", "before_relaxation": {"source": "a calculated one from the Materials Project", "space_group": "C2/c", "cell": {"a": 13.361, "b": 9.111, "c": 9.104, "beta": 124.23}, "sites": [["U", "4e", 0, 0.1579, 0.25], ["H", "8f", 0.0133, 0.1713, 0.6747], ["H", "8f", 0.104, 0.3947, 0.0821], ["H", "8f", 0.2394, 0.0995, 0.218], ["As", "8f", 0.1886, 0.4994, 0.9425], ["O", "4e", 0, 0.8903, 0.25], ["O", "8f", 0.0449, 0.1564, 0.4783], ["O", "8f", 0.0784, 0.4112, 0.9567], ["O", "8f", 0.1223, 0.3634, 0.2875], ["O", "8f", 0.2, 0.0624, 0.3511], ["O", "8f", 0.2368, 0.3626, 0.8632]]}}, "values": {"formation_energy_eV_per_atom": -1.613, "energy_above_hull_meV_per_atom": 0, "cohesive_energy_eV_per_atom": 4.49, "band_gap_eV": 2.87, "gap_is_direct": true, "least_direct_gap_eV": 2.87, "density_g_per_cm3": 4.53, "volume_Å3_per_atom": 10.44, "magnetic_order": "none", "formation_energy_with_spin_orbit_eV_per_atom": -1.618, "band_gap_with_spin_orbit_eV": 2.55, "least_direct_gap_with_spin_orbit_eV": 2.55, "dimensions_of_bonding": 1, "is_polar": false, "nearest_neighbours_Å": {"H–O": 0.97, "As–O": 1.68, "U–O": 1.78}, "neighbours": {"U": "7 O (2 at 1.78 and 5 at 2.37 to 2.42 Å, the nearest two 178° apart) [distorted UO₇ pentagonal bipyramid]", "H1": "1 O at 0.97 Å, facing 1 O at 2.07 Å (O–H···O 134°)", "H2 and H3": "1 O at 1.00 Å, facing 1 O at 1.61 to 1.68 Å (O–H···O 172 to 177°)", "As": "4 O (2 at 1.68 and 2 at 1.71 Å) [AsO₄ tetrahedron, angles 104 to 114°]", "O1": "2 H at 0.97 Å (109° apart) and 1 U at 2.42 Å", "O2": "1 U at 1.78 Å", "O3 and O6": "1 H at 1.00 Å and 1 As at 1.71 Å", "O4": "1 As at 1.68 Å and 1 U at 2.37 Å", "O5": "1 H at 1.61 Å (bonded to another atom), 1 As at 1.68 Å and 1 U at 2.39 Å"}, "lowest_mixture_of_other_formulas": [{"formula": "H5As3O10", "space_group": "P-1", "share_of_atoms": 0.491, "formation_energy_eV_per_atom": -1.202, "structure_is_from": "the Materials Project"}, {"formula": "(H3O)UO2(AsO4)·3H2O", "space_group": "P2_1/c", "share_of_atoms": 0.382, "formation_energy_eV_per_atom": -1.544, "structure_is_from": "the Materials Project"}, {"formula": "UO3", "space_group": "P2_12_12_1", "share_of_atoms": 0.127, "formation_energy_eV_per_atom": -3.24, "structure_is_from": "the Materials Project"}], "energy_above_that_mixture_meV_per_atom": -21}, "notes_on_the_results": {"notes": ["Through its 7 O, U shares corners with 4 As. Through its 4 O, As shares corners with 2 U.", "The strongest bonds, judged by their lengths, form chains, and the shortest contact between those is H–O at 1.61 Å. Between atoms other than H it is O–O at 2.61 Å.", "The formation energy is relative to α-U, H₂ molecules, grey As and O₂ molecules.", "The relaxed crystal is itself among the listed phases, one from the Materials Project, and the Materials Project or the COD lists a sample in its space group.", "No moments survive from a start with parallel spins.", "The band gap is direct, at the zone-boundary point k = (1, 0, 0). The conduction bands are as low at the zone-boundary point k = (1, 0, −0.5), to within 0.01 eV. Here k is in the reciprocal axes of the conventional cell."]}, "run_times": {"relaxation_and_ground_state": ["The learned potential PET-OMat, first guess at the structure, which DFT may not use (40 atoms): 11 s on 4 vCPUs (AMD EPYC).", "r²SCAN+rVV10 single point (40 atoms, 24 k-points, spin-polarised): 29 s on 16 vCPUs (AMD EPYC).", "r²SCAN+rVV10 single point (40 atoms, 16 k-points): 35 s on 4 vCPUs (AMD EPYC).", "r²SCAN+rVV10 relaxation (40 atoms, 24 k-points, 20 steps): 6.4 min on 4 vCPUs (AMD EPYC 9R45).", "r²SCAN+rVV10 relaxation (40 atoms, 100 k-points, 2 steps): 54 s on 16 vCPUs (Intel Xeon).", "r²SCAN+rVV10 single point with band energies, 2 runs (40 atoms, 24 k-points): 38 s (bands at 74 k-points) and 38 s (bands at 33 k-points) on 16 vCPUs (AMD EPYC).", "r²SCAN+rVV10+SOC single point with band energies, 2 runs (40 atoms, 16 k-points): 2.1 min (bands at 12 k-points) and 25 min (with a search for the band edges over many further k-points) on 16 vCPUs (AMD EPYC).", "Together these used 8.4 vCPU-hours."]}}